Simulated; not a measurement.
{"formula": "Ti4VRh3", "space_group": "P4/mmm", "property": "relaxed structure and formation energy", "method": {"name": "r²SCAN", "program": "dft", "known_error": "On magnetic metals in our tests, it missed measured formation enthalpies by 0.08 eV per atom and volumes by 2% on average. Its competing phases and elements may have used any of our builds. Put on one zero, their energies agreed within 0.13 meV per atom in nine of ten, but about one magnetic run in fifty ended in another state."}, "notes": ["A learned potential took the relaxation's first steps, and DFT finished it. No distortion of lower symmetry was looked for, except any that an order of spins or orbitals brings, so the crystal may be unstable against one.", "The hull is built from a list of measured and predicted phases of these elements, in the same method. Most of those were relaxed by a learned potential and then loosely by DFT, which in a few left the potential's cell as it was.", "In our tests the cohesive energies of 22 transition metals missed by 0.4 eV per atom on average, and a compound carries its elements' errors in proportion.", "The states at the Fermi level are averaged over about 0.1 eV.", "A label such as Ti1 counts that element's sites, in the structure's order.", "The formation energy is relative to ω-Ti (lower in r²SCAN than its usual form), bcc V and fcc Rh.", "r²SCAN can give a metal moments that are too large, or that the real one lacks, and can choose the wrong order."], "caution": "Some of these results are doubtful; see the notes after them.", "values": {"formation_energy_eV_per_atom": -0.646, "energy_above_hull_meV_per_atom": 38, "cohesive_energy_eV_per_atom": 5.61, "band_gap_eV": 0.0, "states_at_fermi_level_per_eV_per_atom": 0.89, "unenhanced_sommerfeld_coefficient_mJ_per_K2_per_mol_of_atoms": 2.1, "density_g_per_cm3": 7.71, "volume_Å3_per_atom": 14.84, "magnetic_order": "antiferromagnetic", "kind_of_order_is_decided_in_this_method": true, "net_moment_μB_per_formula_unit": 0.0, "dimensions_of_bonding": 3, "is_polar": false, "nearest_neighbours_Å": {"Ti–Rh": 2.64, "Ti–V": 2.68}, "neighbours": {"Ti1": "4 V at 2.68 Å, 4 Rh at 2.72 Å and 6 Ti (1 at 3.06, 1 at 3.07 and 4 at 3.11 Å)", "Ti2": "8 Rh (4 at 2.64 and 4 at 2.68 Å) and 6 Ti (1 at 3.05, 1 at 3.07 and 4 at 3.11 Å)", "V": "8 Ti at 2.68 Å, 4 V at 3.11 Å and 2 Rh at 3.14 Å", "Rh1": "8 Ti at 2.68 Å and 6 Rh (2 at 2.99 and 4 at 3.11 Å)", "Rh2": "8 Ti (4 at 2.64 and 4 at 2.72 Å), 5 Rh (1 at 2.99 and 4 at 3.11 Å) and 1 V at 3.14 Å"}, "lowest_mixture_of_other_formulas": [{"formula": "Ti6VRh5", "space_group": "Cmmm", "share_of_atoms": 0.692, "formation_energy_eV_per_atom": -0.73, "structure_is_from": "Alexandria"}, {"formula": "Ti2Rh", "space_group": "I4/mmm", "share_of_atoms": 0.231, "formation_energy_eV_per_atom": -0.667, "structure_is_from": "the Materials Project"}, {"formula": "V7Rh", "space_group": "I4/mmm", "share_of_atoms": 0.077, "formation_energy_eV_per_atom": -0.214, "structure_is_from": "Alexandria"}], "energy_above_that_mixture_meV_per_atom": 30}, "structure": {"cell": {"a": 3.112, "c": 12.257}, "sites": [["Ti", "2g", 0, 0, 0.1247], ["Ti", "2g", 0, 0, 0.3754], ["V", "1c", 0.5, 0.5, 0], ["Rh", "1d", 0.5, 0.5, 0.5], ["Rh", "2h", 0.5, 0.5, 0.2558]], "relaxed_in": "r²SCAN", "before_relaxation": {"source": "a calculated one from the Alexandria database", "space_group": "P4/mmm", "cell": {"a": 3.119, "c": 12.314}, "sites": [["Ti", "2g", 0, 0, 0.1225], ["Ti", "2g", 0, 0, 0.3746], ["V", "1c", 0.5, 0.5, 0], ["Rh", "1d", 0.5, 0.5, 0.5], ["Rh", "2h", 0.5, 0.5, 0.2552]]}}, "notes_on_the_results": {"notes": ["The crystal lies 38 meV per atom above another structure of this formula, one built by analogy with a form of Ti₄VGa₃, in space group I4/mmm. That structure has a formation energy of −0.683 eV per atom and 14.6 Å³ per atom, and is listed with 8 atoms in its primitive cell. On its own mesh of k-points, that structure's gap is zero in r²SCAN.", "In its magnetic order, a distortion shifts atoms by up to 0.03 Å, which is averaged out in the structure that is given."]}, "run_times": {"relaxation_and_ground_state": ["The learned potential PET-OMat, first guess at the structure, which DFT may not use (8 atoms): 9 s on 4 vCPUs (Intel Xeon).", "r²SCAN single point, 9 runs: from 11 s (8 atoms, 72 k-points, spin-polarised) to 59 s (8 atoms, 726 k-points, spin-polarised) on 4 vCPUs (Intel Xeon), summing to 4.9 min.", "r²SCAN single point, 10 runs (spin-polarised): from 10 s (16 atoms, 200 k-points, light settings) to 3.5 min (32 atoms, 288 k-points) on 16 vCPUs, summing to 8.9 min.", "r²SCAN relaxation, 4 runs (spin-polarised): from 8 s (8 atoms, 324 k-points, 5 steps) to 2.5 min (32 atoms, 96 k-points, 5 steps) on 16 vCPUs, summing to 3.8 min.", "r²SCAN single point with band energies (32 atoms, 288 k-points, bands at 105 k-points, spin-polarised): 2.5 min on 16 vCPUs (AMD EPYC).", "Together these used 4.4 vCPU-hours."]}}